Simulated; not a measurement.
{"formula": "La2RuZn", "space_group": "P2_1/m", "property": "core-level shift in X-ray photoemission", "of": {"line": "La 3d", "reference": "fcc lanthanum, in space group 225"}, "method": {"name": "r²SCAN without spin–orbit coupling, with a core electron lifted to the Fermi level on one atom in a supercell of 64 atoms, and the valence electrons relaxed (ΔSCF). Our own script subtracts the reference crystal's result", "program": "VASP 6.6.1", "known_error": "We have set no line of La against a measurement, and it may miss by more than other elements' did. In our tests on 43 lines of metals it missed the measured shifts by 0.3 eV on average, and Pd's and Pt's in intermetallics were about 0.6 too high."}, "notes": ["A real line of La is often split, since a hole can change the filling of the f shell or couple to it, and this gives only one energy for it. The shell needn't screen the hole here as it does in the reference, which can itself shift the line by 1 eV or more. In our tests, a second code's shift was 0.7 eV lower than VASP's for La in LaN, and 1.2 for Ce in CeO₂.", "The sites of La are numbered as the structure lists them, and a value without a site is the mean over its atoms.", "A positive shift is a higher binding energy than the reference's. The initial-state part is from the level's depth in the ground state, and the screening part is positive where the hole is screened less well than in the reference. Satellites, vibrations and surfaces are left out.", "The level's depth is from the crystal's own cell, and the screening part from two runs of the supercell with the same settings, with the hole and without. There the hole's atom is a species of its own, and the others may have softer PAW files.", "The reference was calculated at its structure as relaxed in r²SCAN."], "values": {"binding_energy_shift_eV": 0.21, "initial_state_part_eV": -0.61, "screening_part_eV": 0.82, "binding_energy_shift_by_site_eV": {"La1": 0.17, "La2": 0.24}, "initial_state_part_by_site_eV": {"La1": -0.66, "La2": -0.56}, "screening_part_by_site_eV": {"La1": 0.83, "La2": 0.8}, "counted_from": "the Fermi level", "reference_counted_from": "the Fermi level"}, "structure": {"cell": {"a": 6.233, "b": 4.042, "c": 8.605, "beta": 110.4}, "sites": [["La", "2e", 0.1842, 0.25, 0.4071], ["La", "2e", 0.7288, 0.25, 0.9524], ["Ru", "2e", 0.1105, 0.25, 0.7784], ["Zn", "2e", 0.6472, 0.25, 0.284]], "relaxed_in": "r²SCAN", "starting_structure": "a calculated one from the Open Quantum Materials Database"}, "ground_state": {"method": "r²SCAN", "program": "our DFT code", "energy_above_hull_meV_per_atom": 68, "magnetic_order": "none"}, "notes_on_the_results": {"notes": ["Only the shift is given, since we have no measured line of the reference to set a scale."]}, "run_times": {"this_property": ["VASP, r²SCAN ground state with its core levels, 2 runs: 25 s (1 atom, 18×18×18 k-mesh) and 42 min (8 atoms, 420 k-points) on 16 vCPUs (AMD EPYC).", "VASP, r²SCAN ΔSCF core-level binding energy from a ground state and a core-hole run, 3 runs: from 32 min (27 atoms, 3×3×3 k-mesh) to 9.9 h (64 atoms, 18 k-points) on 16 vCPUs (AMD EPYC), summing to 18 h.", "Together these used 307 vCPU-hours.", "Its runs, timed or not, include those on its reference."]}}